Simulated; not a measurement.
{"formula": "FeSn2(BO3)2", "space_group": "C2/m", "property": "altermagnetism and spin splitting", "method": {"name": "r²SCAN+U+rVV10 (U = 2.5 eV on Fe)", "program": "dft", "known_error": "Its classing of a given order agreed with a second analysis for all 137 antiferromagnets in our tests, so it is as sure as the calculated order and structure."}, "notes": ["These values belong to the calculated collinear order, which may well not be the real one, and another order would have others.", "In the calculated order, spins are opposed in half of the Fe–Fe pairs at 4.90 Å and in all at 5.64 Å. The real crystal's pattern can be another.", "The values leave out spin–orbit coupling.", "The remaining notes are on the crystal's structure and ground state.", "In our tests on oxides, the gap in r²SCAN with a U missed measured ones by 0.5 eV on average, and was about as often too wide as too narrow.", "r²SCAN+U+rVV10 can choose the wrong magnetic order, or give one to a crystal that really has none."], "caution": "The crystal's structure or ground state is in some doubt; see the notes after the results.", "structure": {"cell": {"a": 8.021, "b": 5.64, "c": 6.283, "beta": 96.93}, "sites": [["Fe", "2a", 0, 0, 0], ["Sn", "4i", 0.2901, 0, 0.6714], ["B", "4i", 0.3982, 0, 0.1517], ["O", "4i", 0.2568, 0, 0.0064], ["O", "8j", -0.0192, 0.2938, 0.2241]], "relaxed_in": "r²SCAN+U+rVV10 (U = 2.5 eV on Fe)", "starting_structure": "a calculated one from the Open Quantum Materials Database"}, "values": {"is_altermagnet": false, "largest_spin_moment_within_a_sphere_μB": 3.46}, "ground_state": {"method": "r²SCAN+U+rVV10", "program": "dft", "energy_above_hull_meV_per_atom": 152, "magnetic_order": "antiferromagnetic"}, "notes_on_the_results": {"notes": ["It isn't an altermagnet, since a translation takes one spin's atoms to the other's, which makes the two spins' bands the same at every k-point. None of the orders that were searched is one.", "The remaining notes are on the crystal's structure and ground state.", "The crystal's relaxation moved far from the starting structure."]}}